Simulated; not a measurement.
{"formula": "La3Ag4Al2", "space_group": "C2/m", "property": "Bader charges", "method": {"name": "r²SCAN, with Bader's analysis of the density", "program": "our DFT code", "known_error": "In our tests on over 100 crystals, our DFT code's and VASP's mean charges of an element differed by 0.01 e in the median, and by about 0.3 e at most, in perchlorates, where our DFT code's match a calculation with all the electrons."}, "notes": ["Sites are numbered by element in the order of the structure's list, and are given only where an element's atoms differ by 0.05 e or more.", "A Bader charge is not an oxidation state: in a salt it's usually smaller, and in an alloy it also counts how the atoms share the space.", "Our own script averages the atoms' charges, and gives any maximum of the density on a bond between two like atoms of a non-metal or metalloid to those atoms.", "Electrons between the atoms, as in an electride, count as an atom's unless the density has a maximum there."], "values": {"mean_charges_e": {"La": 1.42, "Ag": -1.18, "Al": 0.23}, "charges_of_unlike_sites_e": {"La1": 1.5, "La2": 1.38, "Ag1": -1.3, "Ag2": -1.07}, "mean_basin_volumes_Å3": {"La": 23.8, "Ag": 27.6, "Al": 19.1}}, "structure": {"cell": {"a": 11.262, "b": 4.725, "c": 9.038, "beta": 113.63}, "sites": [["La", "2a", 0, 0, 0], ["La", "4i", 0.3554, 0, 0.3186], ["Ag", "4i", 0.0936, 0, 0.4142], ["Ag", "4i", 0.2821, 0, 0.9354], ["Al", "4i", 0.3526, 0, 0.685]], "relaxed_in": "r²SCAN", "starting_structure": "a calculated one from the Alexandria database"}, "ground_state": {"method": "r²SCAN", "program": "our DFT code", "energy_above_hull_meV_per_atom": 40, "magnetic_order": "none"}, "run_times": {"this_property": ["Our DFT code, r²SCAN single point with Bader charges (9 atoms, 480 k-points): 20 s on 16 vCPUs (Intel Xeon)."]}}